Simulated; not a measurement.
{"formula": "Zr2Rh2Sn", "space_group": "P4/mbm", "property": "relaxed structure and formation energy", "method": {"name": "r²SCAN", "program": "dft", "known_error": "On alloys and other crystals with few anions or none in our tests, it missed measured formation enthalpies by 0.05 eV per atom and volumes by 1.5% on average. Its competing phases and elements may have used any of our builds. Put on one zero, their energies agreed within 0.13 meV per atom in nine of ten, but about one magnetic run in fifty ended in another state."}, "notes": ["A learned potential took the relaxation's first steps, and DFT finished it. No distortion of lower symmetry was looked for, except any that an order of spins or orbitals brings, so the crystal may be unstable against one.", "The values with spin–orbit coupling rest on a further run, with no atom moved. All the others leave it out.", "The hull is built from a list of measured and predicted phases of these elements, in the same method. Most of those were relaxed by a learned potential and then loosely by DFT, which in a few left the potential's cell as it was.", "In our tests the cohesive energies of 22 transition metals missed by 0.4 eV per atom on average, and a compound carries its elements' errors in proportion.", "The states at the Fermi level are averaged over about 0.1 eV.", "The formation energy is relative to ω-Zr (lower in r²SCAN than its usual form), fcc Rh and grey Sn.", "Our list of phases has no other structure of this formula, so none was compared.", "r²SCAN puts grey tin, the reference for Sn, about 0.1 eV per atom too far below white tin, the metal (against the real difference in Mehl et al., arXiv:2010.07168). So a metal's formation energy can be about 0.1 eV too high for each Sn atom, as our fit to measured intermetallics also finds, with a wide scatter. That changes its energy above the hull only where elemental Sn is a competing phase."], "values": {"formation_energy_eV_per_atom": -0.821, "energy_above_hull_meV_per_atom": 30, "cohesive_energy_eV_per_atom": 5.93, "band_gap_eV": 0.0, "states_at_fermi_level_per_eV_per_atom": 0.45, "unenhanced_sommerfeld_coefficient_mJ_per_K2_per_mol_of_atoms": 1.07, "density_g_per_cm3": 9.03, "volume_Å3_per_atom": 18.65, "magnetic_order": "none", "formation_energy_with_spin_orbit_eV_per_atom": -0.819, "band_gap_with_spin_orbit_eV": 0.0, "states_at_fermi_level_with_spin_orbit_per_eV_per_atom": 0.46, "dimensions_of_bonding": 3, "is_polar": false, "nearest_neighbours_Å": {"Zr–Rh": 2.7, "Rh–Sn": 2.95}, "neighbours": {"Zr": "6 Rh (2 at 2.70 and 4 at 2.80 Å), 4 Sn at 3.25 Å and 2 Zr at 3.28 Å", "Rh": "6 Zr (2 at 2.70 and 4 at 2.80 Å), 1 Rh at 2.78 Å and 2 Sn at 2.95 Å", "Sn": "4 Rh at 2.95 Å, 8 Zr at 3.25 Å and 2 Sn at 3.28 Å"}, "lowest_mixture_of_other_formulas": [{"formula": "ZrRhSn", "space_group": "P-62c", "share_of_atoms": 0.6, "formation_energy_eV_per_atom": -0.838, "structure_is_from": "the Materials Project"}, {"formula": "ZrRh", "space_group": "Pnma", "share_of_atoms": 0.4, "formation_energy_eV_per_atom": -0.871, "structure_is_from": "the Materials Project"}], "energy_above_that_mixture_meV_per_atom": 30}, "structure": {"cell": {"a": 7.537, "c": 3.284}, "sites": [["Zr", "4g", 0.1681, 0.6681, 0], ["Rh", "4h", 0.3694, 0.8694, 0.5], ["Sn", "2b", 0, 0, 0.5]], "relaxed_in": "r²SCAN", "before_relaxation": {"source": "a calculated one from the Alexandria database", "space_group": "P4/mbm", "cell": {"a": 7.547, "c": 3.344}, "sites": [["Zr", "4g", 0.1678, 0.6678, 0], ["Rh", "4h", 0.3691, 0.8691, 0.5], ["Sn", "2b", 0, 0, 0.5]]}}, "notes_on_the_results": {"notes": ["No lower state came from starting with parallel spins."]}, "run_times": {"relaxation_and_ground_state": ["The learned potential PET-MAD, first guess at the structure, which DFT may not use (10 atoms): 11 s on 4 vCPUs (AMD EPYC).", "r²SCAN single point, 5 runs (10 atoms): from 6 s (192 k-points, light settings) to 17 s (500 k-points) on 4 vCPUs, summing to 63 s.", "r²SCAN relaxation (10 atoms, 192 k-points, 5 steps): 20 s on 4 vCPUs (AMD EPYC).", "r²SCAN relaxation (10 atoms, 500 k-points, 5 steps): 13 s on 16 vCPUs (AMD EPYC).", "r²SCAN single point with band energies (10 atoms, 252 k-points, bands at 140 k-points): 10 s on 16 vCPUs (AMD EPYC).", "r²SCAN single point with density of states (10 atoms, 108 k-points, 864-point k-mesh for the density of states): 16 s on 4 vCPUs (AMD EPYC).", "r²SCAN+SOC single point with density of states (10 atoms, 108 k-points, 864-point k-mesh for the density of states): 24 s on 16 vCPUs (AMD EPYC).", "Together these used 20 vCPU-minutes."]}}